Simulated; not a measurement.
{"formula": "LaYCo2Si4", "space_group": "Amm2", "property": "plasma frequency and Fermi velocity", "method": {"name": "r²SCAN", "program": "The DFT code and BoltzTraP2 26.3.1", "known_error": "In our tests on 28 metals, its plasma frequencies missed the measured ones by 13% in the median and were mostly too high, most of all in the magnets Fe and FeSn, at 1.7 and 2.6 times the measured."}, "notes": ["BoltzTraP2 interpolated the bands from 1638 irreducible k-points. The sums over the Fermi surface are at 300 K, without spin–orbit coupling, averaged over magnetic domains. The plasma frequency is Drude's, unscreened. All electrons are taken to have one mean free path λ, which isn't calculated. Correlations that make electrons heavier are left out.", "These are the figures of the magnetic order that is given, and can change much with that order.", "The remaining notes are on the crystal's structure and ground state.", "r²SCAN puts the magnetic metals Cr, Fe and Co too low in energy beside many of their compounds, so one that has been made can seem unstable, most of all where that element is among its competing phases."], "caution": "The crystal's structure or ground state is in some doubt; see the notes after the results.", "values": {"plasma_frequency_eV": 3.07, "rms_fermi_velocity_1e5_m_per_s": 3.7, "resistivity_times_mean_free_path_1e-16_ohm_m2": 21.0, "lowest_plasma_frequency_eV": 1.94, "highest_plasma_frequency_eV": 3.84, "resistivity_times_mean_free_path_along_best_axis_1e-16_ohm_m2": 14.5, "resistivity_times_mean_free_path_along_worst_axis_1e-16_ohm_m2": 45.0}, "structure": {"cell": {"a": 4.024, "b": 4.126, "c": 16.39}, "sites": [["La", "2a", 0, 0, 0], ["Y", "2b", 0.5, 0, 0.2169], ["Co", "2a", 0, 0, 0.7878], ["Co", "2b", 0.5, 0, 0.4271], ["Si", "2a", 0, 0, 0.3545], ["Si", "2a", 0, 0, 0.6537], ["Si", "2b", 0.5, 0, 0.5681], ["Si", "2b", 0.5, 0, 0.8543]], "relaxed_in": "r²SCAN", "starting_structure": "a calculated one from the Open Quantum Materials Database"}, "ground_state": {"method": "r²SCAN", "program": "dft", "energy_above_hull_meV_per_atom": 32, "magnetic_order": "antiferromagnetic", "kind_of_order_is_decided_in_this_method": false}, "notes_on_the_results": {"notes": ["The plasma frequency is 3.84 eV along a, 3.12 along b and 1.94 along c, with a root mean square of 3.07. On their own k-mesh, these sums have 0.45 states per eV and atom at the Fermi level.", "The resistivity times λ is 14.5 × 10⁻¹⁶ Ω m² along a, 19.4 along b and 45.0 along c, with a harmonic mean of 21.0.", "The remaining notes are on the crystal's structure and ground state.", "The magnetic order is undecided, since the lowest states are too close to rank with confidence. DFT often gives a metal weak moments that the real one lacks, so this one's may not be real."]}, "run_times": {"this_property": ["r²SCAN single point with band energies, 10 runs (16 atoms, 384 k-points, spin-polarised): from 81 s (bands at 88 k-points) to 3.3 min (bands at 546 k-points) on 16 vCPUs (AMD EPYC), summing to 26 min.", "BoltzTraP2, band interpolation and Boltzmann transport, 4 runs (16 atoms, 16 bands): from 4 s (88 irreducible k-points) to 22 s (1,638 irreducible k-points) on 4 vCPUs (AMD EPYC), summing to 40 s.", "Together these used 6.9 vCPU-hours."]}}